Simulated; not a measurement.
{"material": "Pmmn Ag₃Sn(100) on R-3m MoB₂(10-14)", "family": "joints between two conductors", "design": {"substrate": "MoB2", "film": "Ag3Sn", "fit": 1}, "method": "One abrupt interface between two stoichiometric slabs in vacuum, at 0 K, with the film strained to the substrate. Indices are on the axes of each space group's standard setting. Each crystal was relaxed beforehand in r²SCAN+rVV10 in VASP. The learned potential PET-MAD ranked its faces and endings, and with D3 chose the arrangement, and but for magnetic metals and some other magnets set the film's thinning and inner displacements and each slab's far face, which DFT holds as they are. r²SCAN+rVV10 in our DFT code (PAW, 480 eV, dipole correction) relaxed up to 6 Å on each side of the interface, and the same atoms of each slab alone, for up to three pairs of endings. The values are those of the pair with the highest work of separation less the cost of its two cuts, which is the potential's less what the bare slabs gain in DFT.", "check_against_measurements": {"summary": "The works were compared with published values for 30 pairs. The 6 pairs of solid elements, whose values rest on estimated surface energies, were 0.27 J/m² off (root mean square), but the 24 of a metal on a carbide, nitride or boride, mostly measured as liquid drops and then raised by 28% (the median by which the solid metals' calculated surface energies exceed their liquids' measured surface tensions), were 1.3 J/m² too high on average, and their differences hardly beat predicting none (1.15 against 1.26 J/m²). The work functions of 41 faces, nearly all of elements, were 0.31 eV off, and 0.11 eV too low on average. Works between other compounds, and the distance, are unchecked. About a fifth of the library was added after this comparison: most of its magnets, ordered alloys and semimetals, every crystal of over 24 atoms, and those with Pr, Nd or a noble gas.", "properties": {"work of separation": {"bar": "missed, with an error in a change of 1.18 J/m², against a bar of 0.45 and 1.44 for predicting no change", "least_change_taken_as_resolved": "1.45 J/m²"}, "contact potential": {"bar": "missed, with an error in a change of 0.41 eV, against a bar of 0.30 and 0.82 for predicting no change", "least_change_taken_as_resolved": "0.45 eV"}}}, "warnings": ["Nothing tests how far the two crystals would react in time, or whether this interface could be grown. Other faces, endings or oxygen contents can give very different values."], "caution": "Some of these results are doubtful; see the notes after them.", "substrate": {"formula": "MoB2", "space_group": "R-3m", "lattice_lengths_A": [3.009, 3.009, 20.905], "face": "(10-14)", "cells_in_the_ending": 1, "outer_planes_before_relaxing": "MoB₂, MoB₂ at 1.0 Å, MoB₂ at 2.4 Å", "on_the_relaxed_bare_face": "each element's outermost atom lies at a depth of 0.0 Å for B and 0.1 Å for Mo", "bare_work_function_eV": 4.84}, "film": {"formula": "Ag3Sn", "space_group": "Pmmn", "lattice_lengths_A": [4.764, 6.022, 5.165], "face": "(100)", "cells_in_the_ending": 1, "outer_planes_before_relaxing": "Ag₃Sn, Ag₃Sn at 2.4 Å", "on_the_relaxed_bare_face": "each element's outermost atom lies at a depth of 0.0 Å for Sn and 0.1 Å for Ag", "note": "The lattice lengths are the unstrained crystal's, and the bare levels the strained film's.", "bare_work_function_eV": 4.62}, "fit": "3 cells of Ag₃Sn(100) on 4 of MoB₂(10-14), with [010] along [1-210], in 93.7 Å² and 180 atoms; the film is strained by +0.5% and +0.0% in the plane and +0.0% along its normal", "values": {"work_of_separation_J_per_m2": 2.18, "shortest_distance_across_A": 2.27, "contact_potential_eV": -0.22}, "standard_errors": {}, "definitions": {"work_of_separation_J_per_m2": "The energy to part the interface into two relaxed slabs, with the film still strained.", "shortest_distance_across_A": "The shortest distance between an atom of the substrate and one of the film.", "contact_potential_eV": "The film's work function less the substrate's, on the bare faces that join."}, "search": ["the learned potential PET-MAD, with D3's dispersion, relaxed 32 placings, and has a work of separation of 2.29 J/m² for this one", "MoB₂ ends, before relaxing and in one cell of its face, in MoB₂, MoB₂ at 1.0 Å, MoB₂ at 2.4 Å", "Ag₃Sn ends, before relaxing and in one cell of its face, in Ag₃Sn, Ag₃Sn at 2.4 Å"], "other_endings": [], "bonding": "shortest distance across 2.27 Å (Ag–B, the film's atom first); contacts within 1.17 times their covalent radii and 0.7 Å of both atoms' shortest: Ag–B 6.4 per nm² at 2.27–2.29 Å, Sn–B 2.1 per nm² at 2.38–2.39 Å, Sn–Mo 5.3 per nm² at 3.01–3.06 Å, Ag–Mo 6.4 per nm² at 3.11–3.16 Å", "structure": {"cell_A": [[6.019, 0.0, 0.0], [0.0, 15.574, 0.0], [0.0, 0.0, 35.84]], "symbols": "B Mo B B Mo B B Mo B B Mo B B Mo B B Mo B B Mo B B Mo B B Mo B B Mo B B Mo B B Mo B B Mo B B Mo B B Mo B B Mo B B Mo B B Mo B B Mo B B Mo B B Mo B B Mo B B Mo B B Mo B B Mo B B Mo B B Mo B B Mo B B Mo B B Mo B B Mo B B Mo B B Mo B B Mo B B Mo B B Mo B B Mo B B Mo B B Mo B B Mo B Ag Ag Ag Sn Ag Ag Ag Sn Ag Ag Ag Sn Ag Ag Ag Sn Ag Ag Ag Sn Ag Ag Ag Sn Ag Ag Ag Sn Ag Ag Ag Sn Ag Ag Ag Sn Ag Ag Ag Sn Ag Ag Ag Sn Ag Ag Ag Sn Ag Ag Ag Sn Ag Ag Ag Sn Ag Ag Ag Sn", "substrate_atoms": 120, "positions_from_the_learned_potential_A": [[6.02, 6.72, 7.06], [1.5, 0.64, 6.98], [6.02, 2.35, 6.89], [1.5, 2.85, 7.46], [3.01, 4.54, 7.84], [1.5, 6.29, 7.71], [1.5, 7.71, 9.12], [0.0, 1.7, 9.18], [1.5, 3.51, 9.21], [3.01, 3.86, 10.01], [1.5, 5.7, 10.11], [3.01, 7.49, 10.17], [0.0, 1.07, 11.43], [1.5, 2.88, 11.5], [0.0, 4.71, 11.56], [1.51, 5.06, 12.35], [3.01, 6.88, 12.43], [1.5, 0.89, 12.49], [1.5, 2.26, 13.75], [0.0, 4.06, 13.81], [1.5, 5.89, 13.9], [3.01, 6.24, 14.7], [1.5, 0.27, 14.74], [3.01, 2.05, 14.8], [6.02, 3.43, 16.09], [1.51, 5.21, 16.09], [6.01, 6.96, 16.33], [1.5, 7.36, 17.0], [3.01, 1.39, 16.98], [1.51, 3.13, 16.89], [6.02, 14.5, 7.06], [1.5, 8.42, 6.98], [6.02, 10.13, 6.89], [1.5, 10.64, 7.46], [3.01, 12.33, 7.84], [1.5, 14.07, 7.71], [1.5, 15.5, 9.12], [0.0, 9.49, 9.18], [1.5, 11.29, 9.21], [3.01, 11.65, 10.01], [1.5, 13.48, 10.11], [3.01, 15.28, 10.17], [0.0, 8.86, 11.43], [1.5, 10.67, 11.5], [0.0, 12.5, 11.56], [1.5, 12.84, 12.36], [3.01, 14.67, 12.43], [1.5, 8.68, 12.48], [1.5, 10.04, 13.75], [6.02, 11.85, 13.81], [1.5, 13.67, 13.91], [3.01, 14.03, 14.71], [1.5, 8.06, 14.74], [3.01, 9.84, 14.79], [6.02, 11.21, 16.09], [1.51, 13.0, 16.12], [0.0, 14.75, 16.35], [1.51, 15.19, 17.01], [3.01, 9.15, 16.96], [1.51, 10.89, 16.9], [3.01, 6.72, 7.06], [4.51, 0.64, 6.98], [3.01, 2.35, 6.89], [4.51, 2.85, 7.46], [0.0, 4.54, 7.84], [4.51, 6.29, 7.71], [4.51, 7.71, 9.12], [3.01, 1.7, 9.18], [4.51, 3.51, 9.21], [6.02, 3.86, 10.01], [4.51, 5.7, 10.11], [6.02, 7.49, 10.17], [3.01, 1.07, 11.43], [4.51, 2.88, 11.5], [3.01, 4.71, 11.56], [4.51, 5.06, 12.35], [0.0, 6.88, 12.43], [4.51, 0.89, 12.49], [4.51, 2.26, 13.75], [3.01, 4.06, 13.81], [4.51, 5.88, 13.9], [6.02, 6.24, 14.7], [4.52, 0.27, 14.74], [6.02, 2.05, 14.8], [3.01, 3.43, 16.09], [4.52, 5.2, 16.11], [3.01, 6.95, 16.33], [4.51, 7.37, 17.02], [0.01, 1.39, 16.98], [4.52, 3.13, 16.93], [3.01, 14.5, 7.06], [4.51, 8.42, 6.98], [3.01, 10.13, 6.89], [4.51, 10.64, 7.46], [0.0, 12.33, 7.84], [4.51, 14.07, 7.71], [4.51, 15.5, 9.12], [3.01, 9.49, 9.18], [4.51, 11.29, 9.21], [6.02, 11.65, 10.01], [4.51, 13.48, 10.11], [6.02, 15.28, 10.17], [3.01, 8.86, 11.43], [4.51, 10.67, 11.5], [3.01, 12.5, 11.56], [4.51, 12.84, 12.36], [0.0, 14.67, 12.43], [4.51, 8.68, 12.49], [4.51, 10.04, 13.75], [3.01, 11.85, 13.82], [4.52, 13.67, 13.91], [6.02, 14.03, 14.71], [4.51, 8.06, 14.74], [6.02, 9.84, 14.8], [3.01, 11.2, 16.07], [4.5, 13.0, 16.12], [3.01, 14.78, 16.31], [4.51, 15.19, 17.02], [0.0, 9.16, 16.97], [4.51, 10.88, 16.91], [4.61, 3.21, 28.7], [0.12, 5.76, 28.68], [3.08, 5.76, 28.68], [1.6, 3.2, 28.95], [1.6, 6.64, 26.34], [0.14, 4.01, 26.36], [3.06, 4.01, 26.35], [4.61, 6.59, 26.34], [4.62, 3.19, 23.95], [0.09, 5.74, 23.95], [3.11, 5.73, 23.95], [1.6, 3.17, 23.95], [1.6, 6.45, 21.61], [0.09, 3.99, 21.5], [3.12, 3.99, 21.5], [4.6, 6.52, 21.63], [4.6, 2.89, 19.19], [0.19, 5.31, 18.93], [3.22, 5.31, 18.89], [1.59, 2.8, 19.22], [4.61, 8.4, 28.7], [0.12, 10.95, 28.68], [3.08, 10.95, 28.68], [1.6, 8.39, 28.95], [1.6, 11.83, 26.34], [0.14, 9.21, 26.36], [3.06, 9.21, 26.35], [4.61, 11.78, 26.34], [4.62, 8.38, 23.95], [0.09, 10.93, 23.95], [3.11, 10.92, 23.95], [1.6, 8.36, 23.95], [1.61, 11.88, 21.63], [0.06, 9.27, 21.47], [3.06, 9.29, 21.47], [4.66, 11.87, 21.61], [4.55, 7.84, 19.25], [1.48, 10.65, 19.17], [4.52, 10.58, 19.18], [1.54, 7.94, 19.29], [4.61, 13.59, 28.7], [0.12, 0.57, 28.68], [3.08, 0.57, 28.68], [1.6, 13.58, 28.95], [1.6, 1.45, 26.34], [0.14, 14.4, 26.36], [3.06, 14.4, 26.35], [4.61, 1.4, 26.34], [4.62, 13.57, 23.95], [0.09, 0.55, 23.95], [3.11, 0.54, 23.95], [1.6, 13.55, 23.95], [1.61, 1.38, 21.69], [0.08, 14.41, 21.47], [3.06, 14.42, 21.46], [4.63, 1.39, 21.66], [6.0, 13.07, 18.89], [1.5, 15.53, 19.26], [4.53, 0.02, 19.25], [2.99, 13.06, 18.75]], "relaxed_positions_A": [[6.02, 6.72, 7.06], [1.5, 0.64, 6.98], [6.02, 2.35, 6.89], [1.5, 2.85, 7.46], [3.01, 4.54, 7.84], [1.5, 6.29, 7.71], [1.5, 7.71, 9.12], [0.0, 1.7, 9.18], [1.5, 3.51, 9.21], [3.01, 3.86, 10.01], [1.5, 5.7, 10.11], [3.01, 7.49, 10.17], [0.0, 1.07, 11.43], [1.5, 2.88, 11.5], [0.0, 4.71, 11.56], [1.51, 5.07, 12.35], [3.01, 6.89, 12.43], [1.51, 0.9, 12.49], [1.51, 2.24, 13.75], [0.0, 4.06, 13.83], [1.51, 5.88, 13.91], [3.01, 6.25, 14.71], [1.5, 0.25, 14.73], [3.01, 2.06, 14.81], [6.01, 3.43, 16.1], [1.51, 5.23, 16.12], [6.02, 6.98, 16.35], [1.51, 7.4, 17.0], [3.01, 1.41, 17.02], [1.51, 3.12, 16.88], [6.02, 14.5, 7.06], [1.5, 8.42, 6.98], [6.02, 10.13, 6.89], [1.5, 10.64, 7.46], [3.01, 12.33, 7.84], [1.5, 14.07, 7.71], [1.5, 15.5, 9.12], [0.0, 9.49, 9.18], [1.5, 11.29, 9.21], [3.01, 11.65, 10.01], [1.5, 13.48, 10.11], [3.01, 15.28, 10.17], [0.0, 8.86, 11.43], [1.5, 10.67, 11.5], [0.0, 12.5, 11.56], [1.5, 12.85, 12.36], [3.01, 14.68, 12.43], [1.5, 8.69, 12.49], [1.5, 10.03, 13.75], [6.02, 11.85, 13.83], [1.5, 13.66, 13.91], [3.01, 14.03, 14.7], [1.51, 8.05, 14.74], [3.01, 9.84, 14.8], [6.02, 11.22, 16.12], [1.51, 13.02, 16.13], [-0.0, 14.78, 16.35], [1.51, 15.22, 17.02], [3.02, 9.18, 17.01], [1.51, 10.89, 16.92], [3.01, 6.72, 7.06], [4.51, 0.64, 6.98], [3.01, 2.35, 6.89], [4.51, 2.85, 7.46], [0.0, 4.54, 7.84], [4.51, 6.29, 7.71], [4.51, 7.71, 9.12], [3.01, 1.7, 9.18], [4.51, 3.51, 9.21], [6.02, 3.86, 10.01], [4.51, 5.7, 10.11], [6.02, 7.49, 10.17], [3.01, 1.07, 11.43], [4.51, 2.88, 11.5], [3.01, 4.71, 11.56], [4.51, 5.06, 12.35], [0.0, 6.89, 12.43], [4.51, 0.9, 12.5], [4.51, 2.25, 13.75], [3.01, 4.06, 13.83], [4.52, 5.88, 13.91], [6.02, 6.25, 14.71], [4.52, 0.26, 14.73], [6.02, 2.05, 14.81], [3.02, 3.43, 16.1], [4.52, 5.23, 16.12], [3.02, 6.98, 16.35], [4.52, 7.4, 17.05], [0.0, 1.41, 17.01], [4.52, 3.13, 16.95], [3.01, 14.5, 7.06], [4.51, 8.42, 6.98], [3.01, 10.13, 6.89], [4.51, 10.64, 7.46], [0.0, 12.33, 7.84], [4.51, 14.07, 7.71], [4.51, 15.5, 9.12], [3.01, 9.49, 9.18], [4.51, 11.29, 9.21], [6.02, 11.65, 10.01], [4.51, 13.48, 10.11], [6.02, 15.28, 10.17], [3.01, 8.86, 11.43], [4.51, 10.67, 11.5], [3.01, 12.5, 11.56], [4.51, 12.85, 12.35], [-0.0, 14.68, 12.44], [4.52, 8.69, 12.5], [4.52, 10.03, 13.75], [3.01, 11.84, 13.83], [4.51, 13.66, 13.9], [6.02, 14.04, 14.71], [4.51, 8.04, 14.74], [6.02, 9.84, 14.8], [3.01, 11.2, 16.1], [4.5, 13.03, 16.13], [3.01, 14.82, 16.29], [4.51, 15.22, 17.02], [-0.0, 9.17, 17.0], [4.52, 10.88, 16.94], [4.59, 3.18, 28.72], [0.1, 5.73, 28.7], [3.06, 5.73, 28.7], [1.58, 3.17, 28.96], [1.58, 6.61, 26.36], [0.12, 3.99, 26.37], [3.04, 3.99, 26.37], [4.59, 6.56, 26.36], [4.6, 3.16, 23.97], [0.07, 5.71, 23.97], [3.09, 5.71, 23.97], [1.58, 3.14, 23.97], [1.58, 6.41, 21.64], [0.05, 3.96, 21.5], [3.09, 3.96, 21.51], [4.59, 6.47, 21.65], [4.55, 2.91, 19.2], [0.02, 5.36, 18.86], [3.06, 5.36, 18.86], [1.54, 2.87, 19.25], [4.59, 8.37, 28.72], [0.1, 10.92, 28.7], [3.06, 10.92, 28.7], [1.58, 8.36, 28.96], [1.58, 11.8, 26.36], [0.12, 9.18, 26.37], [3.04, 9.18, 26.37], [4.59, 11.76, 26.36], [4.6, 8.35, 23.97], [0.07, 10.9, 23.97], [3.09, 10.9, 23.97], [1.58, 8.33, 23.97], [1.62, 11.87, 21.64], [0.06, 9.29, 21.48], [3.07, 9.28, 21.51], [4.66, 11.9, 21.65], [4.54, 7.87, 19.29], [1.49, 10.65, 19.19], [4.49, 10.63, 19.22], [1.54, 7.92, 19.33], [4.59, 13.56, 28.72], [0.1, 0.54, 28.7], [3.06, 0.54, 28.7], [1.58, 13.55, 28.96], [1.58, 1.42, 26.36], [0.12, 14.37, 26.37], [3.04, 14.37, 26.37], [4.59, 1.37, 26.36], [4.6, 13.54, 23.97], [0.07, 0.52, 23.97], [3.09, 0.51, 23.97], [1.58, 13.52, 23.97], [1.58, 1.37, 21.72], [0.08, 14.43, 21.49], [3.05, 14.43, 21.46], [4.59, 1.38, 21.69], [6.02, 13.08, 18.89], [1.51, 15.56, 19.27], [4.53, 0.0, 19.26], [2.98, 13.08, 18.76]], "largest_force_eV_per_A": 0.022}, "notes_on_the_results": {"warnings": ["The joined cell has rearranged, moving an atom of Sn in Ag₃Sn by 1.5 Å, and another search could end elsewhere."]}, "run_times": ["structure search with the learned potential PET-MAD and D3 (180 atoms): 228 s on 16 vCPUs (Intel Xeon).", "r²SCAN+rVV10 relaxation of a slab in our DFT code, 3 runs (60 to 180 atoms): 163 to 842 s each on 16 vCPUs (Intel Xeon).", "r²SCAN+rVV10 single point of a slab in our DFT code, 3 runs (60 to 180 atoms): 69 to 394 s each on 16 vCPUs (Intel Xeon)."]}